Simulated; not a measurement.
{"formula": "La6SnAs2Se3", "space_group": "C2/m", "property": "Bader charges", "method": {"name": "r²SCAN+rVV10, with Bader's analysis of the density", "program": "our DFT code", "known_error": "In our tests on over 100 crystals, our DFT code's and VASP's mean charges of an element differed by 0.01 e in the median, and by about 0.3 e at most, in perchlorates, where our DFT code's match a calculation with all the electrons."}, "notes": ["Sites are numbered by element in the order of the structure's list, and are given only where an element's atoms differ by 0.05 e or more.", "A Bader charge is not an oxidation state: in a salt it's usually smaller, and in an alloy it also counts how the atoms share the space.", "Our own script averages the atoms' charges, and gives any maximum of the density on a bond between two like atoms of a non-metal or metalloid to those atoms.", "Electrons between the atoms, as in an electride, count as an atom's unless the density has a maximum there.", "The values leave out spin–orbit coupling."], "structure": {"cell": {"a": 19.109, "b": 4.397, "c": 8.758, "beta": 102.97}, "sites": [["La", "4i", 0.1686, 0, 0.0908], ["La", "4i", 0.1689, 0, 0.5781], ["La", "4i", 0.4975, 0, 0.7434], ["Sn", "2a", 0, 0, 0], ["As", "4i", 0.3316, 0, 0.6641], ["Se", "2c", 0, 0, 0.5], ["Se", "4i", 0.3338, 0, 0.1683]], "relaxed_in": "r²SCAN+rVV10", "starting_structure": "a calculated one from the Alexandria database"}, "values": {"mean_charges_e": {"La": 1.6, "Sn": -1.74, "As": -1.77, "Se": -1.43}, "charges_of_unlike_sites_e": {"La1": 1.6, "La2": 1.64, "La3": 1.55}, "mean_basin_volumes_Å3": {"La": 23.7, "Sn": 41.3, "As": 35.7, "Se": 34.6}}, "ground_state": {"method": "r²SCAN+rVV10", "program": "our DFT code", "energy_above_hull_meV_per_atom": 18, "magnetic_order": "none"}, "run_times": {"this_property": ["Our DFT code, r²SCAN+rVV10 single point with Bader charges (12 atoms, 288 k-points): 28 s on 16 vCPUs (AMD EPYC)."]}}